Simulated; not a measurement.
{"formula": "Bi2MgMnSe4Br2", "space_group": "C2/m", "property": "band gap", "method": {"name": "HSE06, without phonons or spin–orbit coupling, but for the values that name the coupling", "program": "dft", "known_error": "In our tests on 44 magnetic insulators of 3d metals, HSE06 missed the measured gap, mostly an edge of absorption, by 0.7 eV on average, and was usually too wide."}, "notes": ["Whether the gap is direct is judged in the zone of the magnetic cell, which is twice as large as the crystal's primitive cell and folds its bands.", "That is with the moments along c, and is only an estimate, since a magnet's band edges may be other states in the two methods.", "The remaining notes are on the crystal's structure and ground state.", "A non-collinear magnetic order, of which none was calculated, may be lower.", "r²SCAN+rVV10 can choose the wrong magnetic order, or give one to a crystal that really has none."], "caution": "The crystal's structure or ground state is in some doubt; see the notes after the results.", "structure": {"cell": {"a": 13.01, "b": 4.014, "c": 9.921, "beta": 90.58}, "sites": [["Bi", "4i", 0.2821, 0, 0.3016], ["Mg", "2a", 0, 0, 0], ["Mn", "2c", 0, 0, 0.5], ["Se", "4i", 0.0722, 0, 0.747], ["Se", "4i", 0.3641, 0, 0.5559], ["Br", "4i", 0.3683, 0, 0.9343]], "relaxed_in": "r²SCAN+rVV10", "starting_structure": "a calculated one from the Open Quantum Materials Database"}, "values": {"band_gap_eV": 1.99, "gap_type": "indirect", "least_direct_gap_eV": 2.04, "band_gap_with_spin_orbit_eV": 1.5}, "ground_state": {"method": "r²SCAN+rVV10", "program": "dft", "energy_above_hull_meV_per_atom": 7, "band_gap_eV": 1.4, "band_gap_with_spin_orbit_eV": 0.92, "magnetic_order": "antiferromagnetic"}, "notes_on_the_results": {"notes": ["The gap with spin–orbit coupling is HSE06's, less the 0.49 eV that the coupling takes from the gap in r²SCAN+rVV10 on this structure.", "The remaining notes are on the crystal's structure and ground state.", "In rougher runs, whose k-points may differ, another magnetic order lies only 1.1 meV per Mn above the one that is given, and has a gap in r²SCAN+rVV10 that is about 0.3 eV wider.", "The ground state's band edges weren't searched for again with spin–orbit coupling, so its gap with that may be too wide."]}, "run_times": {"this_property": ["HSE06 single point with band energies (20 atoms, 18 k-points, bands at 9 k-points, spin-polarised): 51 s on 32 vCPUs (Intel Xeon)."]}}